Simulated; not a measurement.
{"formula": "Mg8Ir2Ag", "space_group": "C2/m", "property": "Mössbauer parameters", "of": {"nucleus": "193Ir"}, "method": {"name": "r²SCAN", "program": "dft", "known_error": "These runs use's own PAW data, which differ from the ground state's."}, "notes": ["Spin–orbit coupling is left out, which can move the gradients at and beside Ir. In our tests it moved some heavy elements' by next to nothing, and Bi's in Bi₂Se₃ by over half."], "structure": {"cell": {"a": 14.552, "b": 4.402, "c": 6.75, "beta": 111.74}, "sites": [["Mg", "4i", 0.1203, 0, 0.4571], ["Mg", "4i", 0.1779, 0, 0.9182], ["Mg", "4i", 0.3333, 0, 0.7635], ["Mg", "4i", 0.4629, 0, 0.2647], ["Ir", "4i", 0.2924, 0, 0.3351], ["Ag", "2a", 0, 0, 0]], "relaxed_in": "r²SCAN", "starting_structure": "a calculated one from the Alexandria database"}, "values": {"sites": {"Ir": {"isomer_shift_mm_per_s": 0.54, "quadrupole_splitting_mm_per_s": -0.75, "Vzz_1e21_V_per_m2": -4.87, "asymmetry": 0.11, "Vzz_axis": "at 59° to its shortest bond (to Mg)"}}}, "ground_state": {"method": "r²SCAN", "program": "dft", "energy_above_hull_meV_per_atom": 44, "magnetic_order": "none"}, "notes_on_the_results": {"notes": ["The parameters are for atoms at rest. Velocities are for the γ ray of 73 keV. The splitting has the sign of eQVzz, for the ground level's tabulated quadrupole moment Q of +751 mb (Stone, IAEA, INDC(NDS)-0833, 2021).", "At Ir, a coarser mesh of k-points changes the quadrupole splitting by 0.05 mm/s.", "By Löwdin's projections in the DFT code, Ir's d orbitals hold 8.83 electrons, and dxy + dx²−y² − (dxz + dyz)/2 − dz² is −0.02, with z along the axis of Vzz. These counts move charge from anions to cations, so they compare only between sites with like neighbours, and to about 0.03 electron. A positive imbalance makes Vzz more positive, but uneven p orbitals, which aren't counted, often outweigh it.", "The isomer shift is against Ir metal, from the density at the nucleus by a straight line that is fitted to the measured shifts of 7 sites. So few sites make the known error itself unsure, and five of them are complex ions, which we calculated in salts of our own choice."]}, "run_times": {"this_property": ["r²SCAN single point with electric field gradients (11 atoms, 960 k-points): 4.1 min on 4 vCPUs (Intel Xeon).", "r²SCAN single point with electric field gradients on a coarser k-mesh as a check (11 atoms, 432 k-points): 40 s on 4 vCPUs (Intel Xeon).", "r²SCAN single point (11 atoms, 432 k-points): 9 s on 16 vCPUs (AMD EPYC).", "Together these used 21 vCPU-minutes."]}}